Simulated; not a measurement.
{"formula": "Ni2P2Se3S3", "space_group": "P1", "property": "altermagnetism and spin splitting", "method": {"name": "r²SCAN+rVV10", "program": "dft", "known_error": "Its classing of a given order agreed with a second analysis for all 137 antiferromagnets in our tests, so it is as sure as the calculated order and structure."}, "notes": ["The remaining notes are on the crystal's structure and ground state.", "Without a U, the gap in r²SCAN+rVV10 of a compound with moments on an open d shell can be several times too narrow.", "r²SCAN+rVV10 can choose the wrong magnetic order, or give one to a crystal that really has none."], "values": {"is_altermagnet": false, "largest_spin_moment_within_a_sphere_μB": 1.35}, "structure": {"cell": {"a": 5.939, "b": 5.971, "c": 6.772, "alpha": 81.47, "beta": 73.55, "gamma": 60.52}, "sites": [["Ni", "1a", 0, 0, 0], ["Ni", "1a", 0.3332, 0.3441, 0.0014], ["P", "1a", 0.6251, 0.6572, 0.1618], ["P", "1a", 0.7108, 0.6722, 0.827], ["Se", "1a", 0.0968, 0.3228, 0.7473], ["Se", "1a", 0.2447, 0.0108, 0.2477], ["Se", "1a", 0.7422, 0.0269, 0.7486], ["S", "1a", 0.3914, 0.6734, 0.7688], ["S", "1a", 0.5988, 0.3244, 0.2279], ["S", "1a", 0.9367, 0.664, 0.2277]], "relaxed_in": "r²SCAN+rVV10", "starting_structure": "a calculated one from the Alexandria database"}, "ground_state": {"method": "r²SCAN+rVV10", "program": "dft", "energy_above_hull_meV_per_atom": 5, "magnetic_order": "antiferromagnetic"}, "notes_on_the_results": {"notes": ["In the calculated order, spins are opposed in all of the Ni1–Ni2 pairs at 3.41 Å and in none at 3.45 Å. An element's sites are numbered as they come in the structure. The real crystal's pattern can be another.", "It isn't an altermagnet, since a translation takes one spin's atoms to the other's, which makes the two spins' bands the same at every k-point. None of the orders that were searched is one."]}}